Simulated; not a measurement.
{"formula": "CrH16C8O2Br2", "space_group": "P-1", "property": "surface energy and band edges", "of": {"face": "(0 1 0)", "termination": "half a plane of H, with half a plane of H at 0.64 Å and HC at 0.89 Å beneath it as cut"}, "method": {"name": "r²SCAN+rVV10 on a slab, with HSE06 for the band edges that are marked so", "program": "dft", "known_error": "Magnets with a gap are untested, and on ten faces of other crystals ionisation energies were on average 0.8 eV too low in r²SCAN and 0.4 eV off in HSE06, and up to 1.7 and 1.1 too low."}, "notes": ["The slab was started in the crystal's magnetic order, and no other was tried at the face.", "Layers, chains or molecules can stay where the learned potential left them, with forces under the limit, so the outer atoms' moves are unsure.", "The moments are sizes, for each element's outermost atoms, however deep those lie. Each is within a sphere whose radius is about 0.4 of its atom's shortest bond, so a change in that bond at the face changes the value by that alone.", "The cut isn't flat, but goes round some atoms.", "The cut breaks no bond between nearest neighbours.", "The slab's atoms weren't shaken in DFT, so any distortion that orders the orbitals at the face may have been missed. In our tests with a U on six faces whose ions have a choice of orbitals, shaking lowered two surface energies, by 12 and 23%.", "The slab is bare and stoichiometric. A learned potential (PET-OMat) chose its cut and starting positions, from which r²SCAN+rVV10 relaxed it, with its middle held. A reconstruction may have been missed.", "The remaining notes are on the crystal's structure and ground state.", "Without a U, the gap in r²SCAN+rVV10 of a compound with moments on an open d shell can be several times too narrow.", "r²SCAN+rVV10 can choose the wrong magnetic order, or give one to a crystal that really has none."], "structure": {"cell": {"a": 4.004, "b": 7.376, "c": 9.159, "alpha": 87.61, "beta": 78.24, "gamma": 87.37}, "sites": [["Cr", "1a", 0, 0, 0], ["H", "2i", 0.0728, 0.2422, 0.4534], ["H", "2i", 0.098, 0.0303, 0.6478], ["H", "2i", 0.1175, 0.4613, 0.6374], ["H", "2i", 0.1834, 0.5835, 0.9098], ["H", "2i", 0.2093, 0.3828, 0.1517], ["H", "2i", 0.3634, 0.7527, 0.4605], ["H", "2i", 0.5047, 0.5488, 0.6615], ["H", "2i", 0.5059, 0.9307, 0.6578], ["C", "2i", 0.0634, 0.642, 0.8213], ["C", "2i", 0.1862, 0.7498, 0.5682], ["C", "2i", 0.2339, 0.582, 0.6666], ["C", "2i", 0.2366, 0.9033, 0.6657], ["O", "2i", 0.1007, 0.8386, 0.8169], ["Br", "2i", 0.3901, 0.7917, 0.1277]], "relaxed_in": "r²SCAN+rVV10", "starting_structure": "a measured one from the Crystallography Open Database", "slab": {"atoms": 174, "thickness_A": 22.1, "surface_cell": {"a": 8.01, "b": 9.16, "gamma": 78.2}}}, "values": {"surface_energy_J_per_m2": 0.16, "ionisation_energy_eV": 3.36, "electron_affinity_eV": 1.96, "ionisation_energy_hse06_eV": 4.48, "electron_affinity_hse06_eV": 1.0, "gap_at_face_eV": 1.39, "tensile_surface_stress_averaged_over_directions_N_per_m": 0.1, "outer_atoms_move_out_from_slab_middle_A": {"H": 0.07}, "moment_within_spheres_of_topmost_atoms_μB": {"Cr": 3.13}, "their_moment_within_spheres_in_the_crystal_μB": {"Cr": 3.13}}, "ground_state": {"method": "r²SCAN+rVV10", "program": "dft", "energy_above_hull_meV_per_atom": 140, "magnetic_order": "antiferromagnetic"}, "run_times": {"this_property": ["The learned potential PET-OMat, first guess at the structure, which DFT may not use (58 atoms): 23 s on 4 vCPUs (Intel Xeon).", "The learned potential PET-OMat, screening and relaxations of candidate slabs, 6 runs: from 9 s (at most 96 atoms) to 26 min (at most 200 atoms, 11 faces) on 16 vCPUs (AMD EPYC), summing to 40 min.", "r²SCAN+rVV10 relaxation in a fixed cell, 6 runs (4 k-points, spin-polarised, cell with vacuum): from 43 s (174 atoms, 4 steps) to 2.0 min (174 atoms, 6 steps) on 16 vCPUs, summing to 7.7 min.", "r²SCAN+rVV10 single point, 12 runs (spin-polarised): from 13 s (58 atoms, 36 k-points) to 99 s (174 atoms, 9 k-points, cell with vacuum) on 16 vCPUs, summing to 9.7 min.", "r²SCAN+rVV10 single point with band energies, 4 runs (spin-polarised): from 9 s (58 atoms, 18 k-points, bands at 1 k-point) to 3.4 min (174 atoms, 9 k-points, bands at 20 k-points, cell with vacuum) on 16 vCPUs, summing to 7.2 min.", "HSE06 single point with band energies (58 atoms, 18 k-points, bands at 1 k-point, spin-polarised): 78 s on 32 vCPUs (Intel Xeon).", "HSE06 single point, 3 runs (116 atoms, 4 k-points, spin-polarised, cell with vacuum): 1.7 to 5.8 min each on 16 vCPUs, summing to 10 min.", "Together these used 21 vCPU-hours.", "These runs were for 3 cuts of its faces together."]}}